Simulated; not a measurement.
{"formula": "Si", "crystal": "Si", "space_group": "Fd-3m", "property": "how much a point defect lowers the lattice thermal conductivity", "of": {"defect": "Mn on Si's site", "site": "8a (0.125, 0.125, 0.125)", "charge": 0, "unpaired_electrons": 3, "guest's_distance_from_that_site_in_r²SCAN_Å": 0.07, "masses_amu": {"Mn": 54.9, "Si": 28.1}, "1e20_per_cm3_as_percent_of_the_atoms": 0.2}, "series": ["Defects on Si's site in Si, at a charge of 0, as scatterers of heat", "Mn on Si's site in Si, at each charge, as a scatterer of heat", "Mn on Si's site in different crystals, at a charge of 0, as a scatterer of heat"], "method": {"programs": "VASP 6.6.1 for the forces, phono3py 4.13 for three-phonon scattering and the Boltzmann equation, FourPhonon 1.3 for four-phonon scattering, and our own scripts for the sum over the three lowest branches, isotope scattering (by Tamura's formula), relaxations, force constants and T-matrix", "steps": ["The defect's spin and starting structure were taken from a separate search of ours in VASP, among several structures. By that search's energies in r²SCAN, set against HSE06's band edges, this is its stable charge for Fermi levels from 0.3 to 0.83 eV above the valence-band top, in a gap of 1.14 eV.", "It was relaxed in r²SCAN in supercells of 64 and 216 sites, and from r²SCAN's structure in HSE06 and in PBEsol in 64, each at that method's own lattice constants, with its spin held. Since one k-point can distort a defect in the small supercell, r²SCAN relaxed it there with 4 symmetric ones, and the force that one alone then leaves was taken out of the other two methods' relaxations. Its distances and stretching constants are given for the large supercell in r²SCAN, and for the small one in the other two. ", "In each of those, force constants were calculated for the guest and its first neighbours, and for any far-moved or spin-bearing atoms and their neighbours, by moves of ±0.02 Å, with symmetry used for equivalent atoms. In r²SCAN's small supercell that was done for the nearest 17 atoms, out to about the second neighbours, and every method takes the outer ones' part from there. HSE06 and PBEsol take the change from the small supercell to the large one from r²SCAN. Further out, to about 11 Å, the change in the force constants comes from the defect's strain and the pure crystal's third-order constants.", "Each phonon's rate of scattering is the T-matrix's, which holds to all orders for one defect in an endless crystal (after Mingo and others, 2010). It's averaged over the defect's orientations, multiplied by the concentration, and added to the phonon's other rates. A rate that is given for a frequency is a weighted mean over the phonons within about 12% of it, each scaled to it as the fourth power (or within about 20% and as the square, for the pure crystal's). So near a sharp resonance it can be far from the rate at that very frequency. Mass and bonds interfere, so their separate parts don't add up to the whole. A resonance here is a frequency at which one scattering channel's phase shift rises through an odd multiple of π/2, where that channel scatters as strongly as it can. It may be sharp or very broad, and is counted only if the shift goes on by at least 0.1π before it falls back. The shifts are found with the crystal's spectrum smoothed over about 0.2% of its highest frequency, so a resonance that needs a sharper feature of that spectrum, such as a flat band's edge, isn't counted. In 200 tests on coarser grids of frequencies and wavevectors, 96% gave the same result within 3%. In the others the lowest resonance moved by up to 60%, or was found on only one grid.", "The pure crystal was relaxed in each method, at 0 K and with no thermal expansion. HSE06's was relaxed in r²SCAN with the hybrid's change in the forces and stress added, as found in a supercell of 64 atoms.", "Its harmonic force constants come from moving each atom by ±0.02 Å, in r²SCAN in a supercell of 216 atoms. HSE06's and PBEsol's are those, plus the method's own difference from r²SCAN in 64 atoms. Each supercell has one k-point, away from Γ, and a cutoff of 420 eV.", "Its third- and fourth-order constants were fitted to the forces in small, randomly shaken supercells, in r²SCAN and in PBEsol. HSE06 has no fit of its own. It takes r²SCAN's, with the third order multiplied by 1.02, the ratio of the two methods' cubic forces in one shaken supercell.", "The conductivity is the lattice's alone, with three-phonon, four-phonon and natural isotope scattering, and is a mean over directions unless one is named. Relaxation times were summed over a mesh of 29,791 wavevectors, except in the three lowest branches, which our own script summed over 6,000 distinct ones that crowd towards Γ. There the three- and four-phonon rates are interpolated, with the three-phonon ones near Γ calculated on meshes two and four times as fine. For longer waves than were calculated, both are taken to fall as the square of the frequency. What the full solution of the Boltzmann equation adds to the relaxation times' result was taken from a mesh of 9,261 wavevectors, and the tunnelling between branches was added."], "known_error": "This method missed our pass mark against measurements at 300 K. For 11 impurities that give few free carriers, r²SCAN's added thermal resistivity is typically off by a factor of 1.6, either way, where the mark was 1.5. The worst three are off by 2.5 to 3, and the conductivity itself typically by 22%. Of 21 pairs of their samples that differ clearly, 15 are in the right order. A twelfth impurity gave no result. The change in the force constants is cut off beyond the nearest atoms, in every method alike. Against r²SCAN's own forces for a frozen sound wave, on ten dopants, that put the bonds' part of the scattering off by about 10% in the middle of the acoustic band, and by a typical factor of 1.5 (2.7 at worst) at the lowest frequencies tested, either way. Against published calculations of 12 defects, r²SCAN's added resistivity is within 40% for nine. For three shallow dopants it's about two to four times smaller than theirs, which we haven't explained."}, "results": {"r²SCAN": {"mean_conductivity_at_300_K_W_per_m_K": {"pure": 159, "1e17 per cm³": 154, "1e18 per cm³": 136, "1e19 per cm³": 93.5, "1e20 per cm³": 36.6, "1e21 per cm³": 8.3}, "defects_per_cm3_that_lower_it_by": {"a tenth": 5.5e+17, "half": 1.7e+19}, "with_1e20_defects_per_cm3": {"fall_at_300_K_percent": 77, "added_thermal_resistivity_at_300_K_m_K_per_kW": 21, "conductivity_at_300_K_with_part_of_the_scattering_W_per_m_K": {"the change of mass alone": 120, "the change of the bonds alone": 39.1}, "other_conductivities_W_per_m_K": {"at 200 K": {"pure": 285, "with_defects": 43.6}, "at 400 K": {"pure": 110, "with_defects": 31.9}, "at 600 K": {"pure": 67.1, "with_defects": 25.2}, "with boundaries that limit free paths to 20 nm, at 300 K": {"pure": 17.9, "with_defects": 12.0}, "with boundaries that limit free paths to 100 nm, at 300 K": {"pure": 46.2, "with_defects": 20.6}, "with boundaries that limit free paths to 1000 nm, at 300 K": {"pure": 95.0, "with_defects": 26.8}}, "below_which_half_of_the_heat_is_carried_by_relaxation_times_at_300_K": {"frequency_THz": {"pure": 3.1}, "free_path_nm": {"pure": 370}}, "mean_scattering_rates_of_phonons_at_300_K_per_ns": {"1 THz": {"by_their_mass_alone": 0.025, "in_the_pure_crystal": 0.95}, "1.5 THz": {"by_their_mass_alone": 0.15, "in_the_pure_crystal": 2.5}, "2 THz": {"by_their_mass_alone": 0.57, "in_the_pure_crystal": 5.5}, "3 THz": {"by_their_mass_alone": 7.3}, "4 THz": {"by_their_mass_alone": 40, "in_the_pure_crystal": 41}, "6 THz": {"by_their_mass_alone": 23, "in_the_pure_crystal": 53}}}, "the_guest's_neighbours": [{"to": "1 Si", "distance_Å": 2.39, "stretching_constant_eV_per_Å2": 7.7}, {"to": "3 Si", "distance_Å": 2.42, "stretching_constant_eV_per_Å2": 5.9}], "Si's_neighbours_in_the_pure_crystal": [{"to": "4 Si", "distance_Å": 2.36, "stretching_constant_eV_per_Å2": 7.8}], "principal_stiffnesses_against_moving_that_atom_alone_eV_per_Å2": {"Mn": [8.0, 8.1, 11.5], "Si in the pure crystal": [13.8, 13.8, 13.8]}}, "HSE06": {"mean_conductivity_at_300_K_W_per_m_K": {"pure": 167, "1e17 per cm³": 164, "1e18 per cm³": 146, "1e19 per cm³": 102, "1e20 per cm³": 41.4, "1e21 per cm³": 10.2}, "defects_per_cm3_that_lower_it_by": {"a tenth": 7.1e+17, "half": 2e+19}, "with_1e20_defects_per_cm3": {"fall_at_300_K_percent": 75, "added_thermal_resistivity_at_300_K_m_K_per_kW": 18, "conductivity_at_300_K_with_part_of_the_scattering_W_per_m_K": {"the change of mass alone": 127, "the change of the bonds alone": 43.5}, "other_conductivities_W_per_m_K": {"at 200 K": {"pure": 302, "with_defects": 51.1}, "at 400 K": {"pure": 116, "with_defects": 35.6}, "at 600 K": {"pure": 70.9, "with_defects": 27.9}, "with boundaries that limit free paths to 20 nm, at 300 K": {"pure": 18.1, "with_defects": 12.1}, "with boundaries that limit free paths to 100 nm, at 300 K": {"pure": 46.6, "with_defects": 20.8}, "with boundaries that limit free paths to 1000 nm, at 300 K": {"pure": 97.0, "with_defects": 27.4}}, "below_which_half_of_the_heat_is_carried_by_relaxation_times_at_300_K": {"frequency_THz": {"pure": 3.0}, "free_path_nm": {"pure": 440}}, "mean_scattering_rates_of_phonons_at_300_K_per_ns": {"1 THz": {"by_their_mass_alone": 0.025, "in_the_pure_crystal": 0.88}, "1.5 THz": {"by_their_mass_alone": 0.14, "in_the_pure_crystal": 2.3}, "2 THz": {"by_their_mass_alone": 0.56}, "3 THz": {"by_their_mass_alone": 7.3}, "4 THz": {"by_their_mass_alone": 39, "in_the_pure_crystal": 39}, "6 THz": {"by_their_mass_alone": 23, "in_the_pure_crystal": 56}}}, "lowest_resonance": {"frequency_THz": 1.8}, "the_guest's_neighbours": [{"to": "1 Si", "distance_Å": 2.45, "stretching_constant_eV_per_Å2": 7.0}, {"to": "3 Si", "distance_Å": 2.46, "stretching_constant_eV_per_Å2": 5.3}], "Si's_neighbours_in_the_pure_crystal": [{"to": "4 Si", "distance_Å": 2.35, "stretching_constant_eV_per_Å2": 8.1}], "principal_stiffnesses_against_moving_that_atom_alone_eV_per_Å2": {"Mn": [6.7, 6.8, 10.8], "Si in the pure crystal": [14.3, 14.3, 14.3]}}, "PBEsol": {"mean_conductivity_at_300_K_W_per_m_K": {"pure": 127, "1e17 per cm³": 120, "1e18 per cm³": 103, "1e19 per cm³": 69.5, "1e20 per cm³": 27.8, "1e21 per cm³": 5.87}, "defects_per_cm3_that_lower_it_by": {"a tenth": 2.7e+17, "half": 1.4e+19}, "with_1e20_defects_per_cm3": {"fall_at_300_K_percent": 78, "added_thermal_resistivity_at_300_K_m_K_per_kW": 28, "conductivity_at_300_K_with_part_of_the_scattering_W_per_m_K": {"the change of mass alone": 100, "the change of the bonds alone": 29.8}, "other_conductivities_W_per_m_K": {"at 200 K": {"pure": 231, "with_defects": 32.2}, "at 400 K": {"pure": 87.3, "with_defects": 24.1}, "at 600 K": {"pure": 52.9, "with_defects": 18.9}, "with boundaries that limit free paths to 20 nm, at 300 K": {"pure": 15.3, "with_defects": 10.6}, "with boundaries that limit free paths to 100 nm, at 300 K": {"pure": 36.2, "with_defects": 18.1}, "with boundaries that limit free paths to 1000 nm, at 300 K": {"pure": 73.1, "with_defects": 23.4}}, "below_which_half_of_the_heat_is_carried_by_relaxation_times_at_300_K": {"frequency_THz": {"pure": 2.6}, "free_path_nm": {"pure": 540}}, "mean_scattering_rates_of_phonons_at_300_K_per_ns": {"1 THz": {"by_their_mass_alone": 0.032, "in_the_pure_crystal": 1.1}, "1.5 THz": {"by_their_mass_alone": 0.19, "in_the_pure_crystal": 2.8}, "2 THz": {"by_their_mass_alone": 0.79, "in_the_pure_crystal": 6.3}, "3 THz": {"by_their_mass_alone": 18, "in_the_pure_crystal": 21}, "4 THz": {"by_their_mass_alone": 34}, "6 THz": {"by_their_mass_alone": 20, "in_the_pure_crystal": 84}}}, "the_guest's_neighbours": [{"to": "3 Si", "distance_Å": 2.36, "stretching_constant_eV_per_Å2": 6.7}, {"to": "1 Si", "distance_Å": 2.37, "stretching_constant_eV_per_Å2": 7.3}], "Si's_neighbours_in_the_pure_crystal": [{"to": "4 Si", "distance_Å": 2.35, "stretching_constant_eV_per_Å2": 7.7}], "principal_stiffnesses_against_moving_that_atom_alone_eV_per_Å2": {"Mn": [8.8, 8.9, 11.5], "Si in the pure crystal": [13.1, 13.1, 13.1]}}}, "structure": {"host": {"cell_in_Å": {"r²SCAN": {"a": 5.44}, "HSE06": {"a": 5.432}, "PBEsol": {"a": 5.436}}, "sites_in_r²SCAN": [["Si", "8a", 0.125, 0.125, 0.125]], "origin_choice": 2, "starting_structure": "a measured one from the Crystallography Open Database"}, "the_guest's_place_in_r²SCAN_as_fractions_of_the_cell": [0.117, 0.133, 0.131], "nearby_atoms_in_r²SCAN_in_Å_from_the_guest_with_x_along_a_and_y_in_the_plane_of_a_and_b": [["Mn", 0.0, 0.0, 0.0], ["Si", -1.37, 1.38, 1.39], ["Si", 1.44, -1.44, 1.3], ["Si", 1.45, 1.29, -1.44], ["Si", -1.29, -1.45, -1.44], ["Si", -2.66, -2.75, -0.02], ["Si", 0.04, 2.66, -2.74], ["Si", -2.66, -0.04, -2.74], ["Si", -2.7, 2.7, 0.0], ["Si", -2.7, -0.01, 2.72], ["Si", 2.75, 2.66, -0.02], ["Si", 0.04, -2.75, 2.68], ["Si", 0.02, 2.71, 2.72], ["Si", 2.75, -0.03, 2.67], ["Si", 0.06, -2.79, -2.78], ["Si", 2.79, -0.06, -2.78], ["Si", 2.79, -2.79, -0.05]]}, "notes": {"on all the methods": ["These values are for this defect alone, spread at random, with no clusters or precipitates. The higher concentrations may be far more than the crystal can dissolve.", "Scattering by the defect's spin, or by its hopping between equivalent distortions, is left out.", "Spin–orbit coupling is left out.", "In r²SCAN, the added resistivity at 1e20 per cm³ changes by 2.4% without the finest mesh of wavevectors, by relaxation times, and by 8.8% if the second neighbours' own force constants come from the strain alone.", "The pure crystal's own force constants and scattering rates were calculated once beforehand, in 83 core-hours, which the runs below leave out."], "on r²SCAN": ["Its highest filled level lies only 0.39 eV below the lowest empty one of that spin. The force constants are sensitive to that gap, and phonons may also scatter by exciting the electrons, which is left out."], "on HSE06": ["Left free, it lost some of the symmetry of r²SCAN's structure in the small supercell, but gained under 1 meV by that. The single k-point lacks that symmetry too and is the likely cause, so it was relaxed again with the symmetry held, and that is the structure used."], "on PBEsol": ["Harmonic force constants describe that poorly, so these values are rough.", "Left free, it lost some of the symmetry of r²SCAN's structure in the small supercell, but gained under 1 meV by that. The single k-point lacks that symmetry too and is the likely cause, so it was relaxed again with the symmetry held, and that is the structure used."]}, "run_times": ["r²SCAN relaxation in VASP, 3 runs (64 to 216 atoms): 1,470 to 4,060 s each on 32 vCPUs (AMD EPYC).", "r²SCAN relaxation in VASP (64 atoms): 494 s on 16 vCPUs (AMD EPYC).", "r²SCAN force constants in VASP (64 atoms): 1,344 s on 16 vCPUs (Intel Xeon).", "the change in the force constants, and the supercell's stability, 4 runs: 1 to 2 s each on 4 vCPUs (AMD EPYC, Intel Xeon).", "r²SCAN force constants in VASP, 4 runs (216 atoms): 2,698 to 6,049 s each on 32 vCPUs (AMD EPYC, Intel Xeon).", "the T-matrix, and the Boltzmann equation in phono3py, 3 runs: 300 to 513 s each on 16 vCPUs (AMD EPYC, Intel Xeon).", "the scattering's phase shifts, for any resonances, 3 runs: 82 to 102 s each on 16 vCPUs (AMD EPYC).", "HSE06 relaxation in VASP, 2 runs (64 atoms): 661 to 696 s each on 16 vCPUs (AMD EPYC).", "HSE06 single point, with the orbitals' phases, in VASP (64 atoms): 409 s on 16 vCPUs (AMD EPYC).", "HSE06 force constants in VASP, 3 runs (64 atoms): 1,052 to 1,720 s each on 16 vCPUs (AMD EPYC).", "PBEsol relaxation in VASP, 2 runs (64 atoms): 152 to 205 s each on 16 vCPUs (AMD EPYC).", "PBEsol force constants in VASP (64 atoms): 459 s on 16 vCPUs (AMD EPYC)."]}